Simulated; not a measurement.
{"formula": "MoN", "space_group": "P6_3mc", "property": "Bader charges", "method": {"name": "r²SCAN, with Bader's analysis of the density", "program": "our DFT code", "known_error": "In our tests on over 100 crystals, our DFT code's and VASP's mean charges of an element differed by 0.01 e in the median, and by about 0.3 e at most, in perchlorates, where our DFT code's match a calculation with all the electrons."}, "notes": ["A Bader charge is not an oxidation state: in a salt it's usually smaller, and in an alloy it also counts how the atoms share the space.", "Our own script averages the atoms' charges, and gives any maximum of the density on a bond between two like atoms of a non-metal or metalloid to those atoms.", "Electrons between the atoms, as in an electride, count as an atom's unless the density has a maximum there."], "values": {"mean_charges_e": {"Mo": 1.48, "N": -1.48}, "mean_basin_volumes_Å3": {"Mo": 10.8, "N": 9.3}}, "structure": {"cell": {"a": 5.737, "c": 5.638}, "sites": [["Mo", "2a", 0, 0, 0], ["Mo", "6c", 0.4858, 0.5142, 0.0066], ["N", "2b", "1/3", "2/3", 0.7312], ["N", "6c", 0.1665, 0.8335, 0.2628]], "relaxed_in": "r²SCAN", "starting_structure": "a measured one from the Crystallography Open Database"}, "ground_state": {"method": "r²SCAN", "program": "our DFT code", "energy_above_hull_meV_per_atom": 33, "magnetic_order": "none"}, "run_times": {"this_property": ["Our DFT code, r²SCAN single point with Bader charges (16 atoms, 9×9×9 k-mesh): 27 s on 4 vCPUs (AMD EPYC)."]}}